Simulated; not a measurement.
{"formula": "Sc2As", "space_group": "P-62m", "property": "magnetic ground state among collinear orders", "method": {"name": "r²SCAN", "program": "dft", "known_error": "On metals with no moment on V to Ni or in an f shell in our tests, it told rightly whether a magnet has a net moment or is an antiferromagnet in 4 of 7, gave moments to 7 of 18 that have no magnetic order, and made weak magnets' moments several times too large. Its competing phases and elements may have used any of our builds. Put on one zero, their energies agreed within 0.13 meV per atom in nine of ten, but about one magnetic run in fifty ended in another state."}, "notes": ["The moments are spins alone, and a site's is that within a sphere whose radius is about 0.4 of its atom's shortest bond.", "A label such as Sc1 counts that element's sites, in the structure's order.", "The polarisation is averaged over about 0.1 eV."], "caution": "Some of these results are doubtful; see the notes after them.", "values": {"magnetic_order": "ferromagnetic", "kind_of_order_is_decided_in_this_method": true, "net_moment_μB_per_formula_unit": 1.04, "magnetisation_T": 0.2, "site_moments_μB": {"Sc1": 0.29, "Sc2": 0.29, "As1": -0.03}, "spin_polarisation_at_fermi_level_percent": 13, "list_of_orders": [{"order": "parallel spins", "energy_meV_per_magnetic_atom": 0}, {"order": "spins opposed in 2/3 of the Sc1–Sc2 pairs at 3.14 Å", "energy_meV_per_magnetic_atom": 6.8}, {"order": "spins opposed in half of the Sc1–Sc2 pairs at 3.14 Å (0.2 μB on only half of the Sc)", "energy_meV_per_magnetic_atom": 15.3}, {"order": "no moments", "energy_meV_per_magnetic_atom": 23}]}, "structure": {"cell": {"a": 7.305, "c": 3.879}, "sites": [["Sc", "3f", 0.4056, 0, 0], ["Sc", "3g", 0.743, 0, 0.5], ["As", "1a", 0, 0, 0], ["As", "2d", "1/3", "2/3", 0.5]], "relaxed_in": "r²SCAN", "starting_structure": "a calculated one from the Alexandria database"}, "ground_state": {"method": "r²SCAN", "program": "dft", "energy_above_hull_meV_per_atom": 25}, "notes_on_the_results": {"notes": ["By their coarse meshes of k-points, the list's energies can be several meV off.", "Another structure of this formula, one built by analogy with a form of Sc₂Sb, in space group P4/nmm, lies 23 meV per atom below the crystal.", "DFT often gives a metal weak moments that the real one lacks, so this one's may not be real.", "This is the lowest state found from seven collinear starts. The list's distances and energies, per Sc, are from rougher runs with fewer k-points, on the structure relaxed from parallel spins. With the two compared states relaxed and with the full k-points, the best other state lies 6.6 meV per Sc higher."]}}